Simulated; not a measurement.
{"formula": "CaMg30VO32", "space_group": "P4/mmm", "property": "band gap", "method": {"name": "HSE06, without phonons or spin–orbit coupling", "program": "dft", "known_error": "In our tests on seven magnetic oxides of Ti or V, HSE06's gap was 0.9 to 2.2 eV wider than the measured one."}, "notes": ["Whether the gap is direct is left open, since the calculated cell is nearly 32 copies of a smaller one, whose bands it folds together.", "Excitations within a partly filled d shell can absorb light far below this gap.", "The remaining notes are on the crystal's structure and ground state.", "r²SCAN+U can choose the wrong magnetic order, or give one to a crystal that really has none."], "caution": "The crystal's structure or ground state is in some doubt; see the notes after the results.", "structure": {"cell": {"a": 8.466, "c": 8.464}, "sites": [["Ca", "1a", 0, 0, 0], ["Mg", "1b", 0, 0, 0.5], ["Mg", "1d", 0.5, 0.5, 0.5], ["Mg", "2e", 0, 0.5, 0.5], ["Mg", "2f", 0, 0.5, 0], ["Mg", "4j", 0.2526, 0.2526, 0], ["Mg", "4k", 0.2503, 0.2503, 0.5], ["Mg", "8s", 0.2531, 0, 0.253], ["Mg", "8t", 0.2498, 0.5, 0.2507], ["V", "1c", 0.5, 0.5, 0], ["O", "2g", 0, 0, 0.2627], ["O", "2h", 0.5, 0.5, 0.2546], ["O", "4i", 0, 0.5, 0.2527], ["O", "4l", 0.2623, 0, 0], ["O", "4m", 0.252, 0, 0.5], ["O", "4n", 0.2473, 0.5, 0], ["O", "4o", 0.2502, 0.5, 0.5], ["O", "8r", 0.2501, 0.2501, 0.2498]], "relaxed_in": "r²SCAN+U (U = 1 eV on V)", "starting_structure": "a calculated one from the Materials Project"}, "values": {"band_gap_eV": 3.2, "gap_type": null, "least_direct_gap_eV": null, "sizes_of_the_largest_moments_within_atomic_spheres_μB": {"V": 2.23}}, "ground_state": {"method": "r²SCAN+U", "program": "dft", "energy_above_hull_meV_per_atom": 20, "band_gap_eV": 2.52, "magnetic_order": "ferromagnetic", "kind_of_order_is_decided_in_this_method": false}, "notes_on_the_results": {"notes": ["The remaining notes are on the crystal's structure and ground state.", "The lowest calculated mixture of competing phases rests on the fitted energy of V, with which that metal's compounds are usually off by 0.1 eV for each of its atoms, and seldom by over 0.3. Alloys and other metal-rich compounds of V are left out in r²SCAN+U, and one of them might lower the mixture.", "The magnetic order is undecided, since the lowest states are too close to rank with confidence. The spins lie 8.5 Å or more apart and hardly couple, so they would be paramagnetic at all but the lowest temperatures."]}, "run_times": {"this_property": ["HSE06 single point with band energies (64 atoms, 8 k-points, bands at 2 k-points, spin-polarised): 66 s on 32 vCPUs (Intel Xeon)."]}}